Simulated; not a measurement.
{"formula": "CdSO4", "space_group": "Pmn2_1", "property": "the cohesive energy", "method": {"name": "diffusion Monte Carlo on cohesion, starting from the crystal as relaxed in r²SCAN", "program": "QMCPACK 4.4.0; Quantum ESPRESSO 7.5", "as_run": ["QMCPACK calculated the energy by diffusion Monte Carlo, with the nodes of LDA's orbitals, for the structure that r²SCAN relaxed, and moved no atom."], "by_quantity": ["cohesive energy: diffusion Monte Carlo"], "in_general": "Fixed-node diffusion Monte Carlo on LDA's orbitals with ccECP pseudopotentials, extrapolated from two supercells and two time steps, without vibrations or spin–orbit coupling. In our tests this set-up missed twelve simple crystals' measurements without zero-point energy (Goldzak et al., 2022) by 0.05 eV per atom on average and 0.12 at most. r²SCAN's average was 0.06. This set-up missed some compounds of Ti or later groups' metals by up to 0.8. Quantum ESPRESSO gives the crystal's orbitals and size corrections, and QMCPACK its energy. The free atoms are QMCPACK's on PySCF's orbitals, or PySCF's alone for H, Li, Be, Na and Mg. Our own scripts extrapolate the energies.", "caveats": ["The error is that of the walks' statistics and of the extrapolation from two supercells to an endless crystal, with an allowance for the fixed nodes and the pseudopotentials. That allowance, 0.06 eV per atom, mostly cancels between two forms of one formula. But a run scatters by about 0.02, or about its statistical error where that is larger, and such scatter doesn't cancel.", "This is the usual orthorhombic CdSO₄. We have no sound structure of the trigonal form that has also been reported."]}, "notes": ["QMCPACK calculated the energy by diffusion Monte Carlo, with the nodes of LDA's orbitals, for the structure that r²SCAN relaxed, and moved no atom.", "The error is that of the walks' statistics and of the extrapolation from two supercells to an endless crystal, with an allowance for the fixed nodes and the pseudopotentials. That allowance, 0.06 eV per atom, mostly cancels between two forms of one formula. But a run scatters by about 0.02, or about its statistical error where that is larger, and such scatter doesn't cancel. The statistical error is a chosen aim, which longer walks would lower."], "values": {"cohesive_energy_by_diffusion_Monte_Carlo_in_eV_per_atom": 3.99, "correction_by_diffusion_Monte_Carlo_to_the_cohesive_energy_in_eV_per_atom": -0.11}, "structure": {"cell": {"a": 6.578, "b": 4.712, "c": 4.741}, "sites": [["Cd", "2a", 0, 0.1389, 0], ["S", "2a", 0, 0.666, 0.478], ["O", "2a", 0, 0.3593, 0.4181], ["O", "2a", 0, 0.7005, 0.7879], ["O", "4b", 0.1796, 0.8066, 0.3478]], "relaxed_in": "r²SCAN", "starting_structure": "a measured one from the Crystallography Open Database"}, "notes_on_the_results": {"notes": ["Cohesive energy by diffusion Monte Carlo: 3.99 ± 0.09 eV per atom, from free atoms with the same pseudopotentials, without zero-point motion.", "r²SCAN itself gives 4.10 eV per atom, so the correction by diffusion Monte Carlo is −0.11 ± 0.09.", "The walks were in supercells of 12 and 36 atoms at a time step of 0.025 Ha⁻¹, and in the smaller at 0.05 too. Their cohesive energies were first corrected in LDA, by +0.020 and −0.001 eV per atom for their k-points, and by −0.649 and −0.216 for their size, after Kwee, Zhang and Krakauer (2008). The extrapolation to an endless crystal then changes the larger's by +0.055, and that to no time step by −0.088. The walks' statistics alone give an error of 0.037."], "on_the_method": {"uncertainty_of_the_calculation": {"cohesive energy": "0.09 eV per atom"}}}, "run_times": {"this_calculation": ["Quantum ESPRESSO, LDA ground states without and with the KZK finite-size correction (12 atoms, 4×4×4 k-mesh, 480 Ry cutoff): 9.1 min on 16 vCPUs (Intel Xeon)."]}}